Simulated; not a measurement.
{"formula": "ZnSnAs2", "space_group": "I-42d", "property": "the elastic constants, and the bulk, shear and Young's moduli, in a hybrid", "method": {"name": "small strains in a hybrid, starting from the crystal as relaxed in r²SCAN0", "program": "dft", "run_in": "r²SCAN0", "as_run": ["The DFT code strained the relaxed crystal in r²SCAN0. Its stresses are corrected for a coarse k-mesh by runs of r²SCAN."], "in_general": "The crystal is strained slightly along each independent direction, in the hybrid that relaxed it and its own magnetic order. Each cell's atoms are relaxed on a coarse k-mesh, and r²SCAN's change of stress on a fine one corrects for that, except in a magnetic or correlated insulator, or where a strain nearly closes r²SCAN's gap. The moduli are Hill's means at 0 K. The DFT code relaxes the crystal and each strained cell's atoms, and gives the stresses. Our own scripts combine them and fit the constants."}, "notes": ["The DFT code strained the relaxed crystal in r²SCAN0. Its stresses are corrected for a coarse k-mesh by runs of r²SCAN."], "structure": {"cell": {"a": 5.844, "c": 11.7}, "sites": [["Zn", "4a", 0, 0, 0], ["Sn", "4b", 0, 0, 0.5], ["As", "8d", 0.2304, 0.25, 0.125]], "relaxed_in": "r²SCAN0", "starting_structure": "a measured one from the Crystallography Open Database"}, "values": {"bulk_modulus_in_GPa": 67, "shear_modulus_in_GPa": 39, "Young's_modulus_in_GPa": 97}, "notes_on_the_results": {"notes": ["Elastic constants in GPa (atoms relaxed under strains of about 1%, x along a and y in the plane of a and b): C₁₁ = 101, C₁₂ = 49.6, C₁₃ = 49.7, C₃₃ = 103, C₄₄ = 50.5, C₆₆ = 50.2.", "A polycrystal, by Hill's mean: bulk modulus 66.9 GPa, shear modulus 38.6 GPa, Young's modulus 97.2 GPa, Poisson's ratio 0.26.", "Held at the hybrid's lattice and not its own, and with its atoms relaxed, r²SCAN gives a bulk modulus of 65.9 GPa and a shear modulus of 36.0 GPa."]}, "run_times": {"this_calculation": ["r²SCAN relaxation in a fixed cell for the elastic constants, 5 runs (8 atoms, 12×12×12 k-mesh): from 85 s (3 steps) to 8.0 min (6 steps) on 16 vCPUs (AMD EPYC), summing to 24 min.", "r²SCAN0 relaxation in a fixed cell for the elastic constants, 4 runs (8 atoms, 75 k-points): from 2.8 min to 9.6 min (both of those: 4 steps) on 16 vCPUs (AMD EPYC), summing to 22 min.", "r²SCAN single point for the elastic constants, 4 runs (8 atoms, 75 k-points): 6 to 15 s each on 4 vCPUs, summing to 43 s.", "r²SCAN single point for the elastic constants, 4 runs (8 atoms, 12×12×12 k-mesh): 33 to 55 s each on 16 vCPUs, summing to 2.8 min.", "Together these used 13 vCPU-hours."]}}